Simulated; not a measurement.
{"fragment": "CHCCHC", "formula": "C4H2", "face": "Rh(100)", "about": "Part of a network of reactions for the thermal atomic layer deposition of Rh on itself. The slab was cut from the crystal at rev-vdW-DF2's lattice (a = 3.811 Å), and is 7.6 Å thick, with its lowest 60% of atoms held. In rev-vdW-DF2 its surface energy is 14% above that of the lowest face that was tried, (111). In rev-vdW-DF2's tests of this slab with Cl, CO and an adatom, a finer k-mesh than the energies' moved an energy of adsorption by up to 0.01 eV (0.6%), a wider cell (where the site was the same) by 0.007 eV (0.4%), and more held layers by 0.02 eV (1.1%), where the percentages are of those energies' mean size.", "method": "Plane-wave PAW DFT. rev-vdW-DF2 made the structures and vibrations, from starts that learned potentials proposed, and r²SCAN+rVV10, optB88-vdW and RPBE are single points on those structures. optB88-vdW is close kin to rev-vdW-DF2, so their agreement shows little, and RPBE has no dispersion, so it binds large fragments too weakly. A star marks what is adsorbed. Each fragment is alone in its cell on a clean face, where a film that grows is crowded and rough. Energies are electronic, with no zero-point energy unless they say so. The slab is Rh80, with its lowest 48 atoms held, in a cell of 1.16 nm² by 22.5 Å, with a dipole correction. Its k-mesh is 2×2 shifted for structures and 3×3 for energies, which are extrapolated from a Gaussian smearing of 0.2 eV. Each energy had a search for lower electronic states. rev-vdW-DF2's also tested for a magnet, and the other methods have spin only where it found one. Free molecules and solids were relaxed in rev-vdW-DF2 too, in cells and meshes of their own, and each method has one cutoff for them and the slab. Atoms count as bonded within 1.22 times the sum of their covalent radii plus 0.1 Å, and hollows of different stacking aren't told apart. Wavenumbers are with the slab held still, so by the reduced mass the stretch of a bond to one of its atoms is too low, by up to about half where that atom is much the lighter.", "search": "The learned potential PET-MAD relaxed 112 starts, which were made by docking it at random sites. It then tried 64 changes to the lowest. Another learned potential relaxed 144 more starts. DFT relaxed 3 of the proposed structures.", "known_errors": ["Against 9 binding energies of H, O and small molecules on Ru, Rh and Ir, derived from measurements, the mean absolute error was 0.33 eV (29% of the mean size) in rev-vdW-DF2, 0.49 (43%) in r²SCAN+rVV10, 0.33 (29%) in optB88-vdW and 0.29 (25%) in RPBE. In rev-vdW-DF2, all of them were too strong. RPBE's error is mostly that of NH₃ and two alkanes, which it binds too weakly or not at all. In rev-vdW-DF2, 7 differences between them of over 0.2 eV (0.61 on average) were 25% off, and 100% had the right sign. So rev-vdW-DF2 missed our pass mark (0.2 eV and 25%, with differences under 50% off and 85% right in sign). Trends between faces are barely tested. No measured case had a halogen, a precursor or a large ligand, or was on Mo or a compound.", "A random 75 early fragments were searched again, about three times as hard and from another seed. In rev-vdW-DF2 that found a state over 0.1 eV lower (3% of a mean formation energy) in 6 of them, by at most 0.8 eV. The larger ones among them had had about 50 to 65 starts on PET-MAD, where later ones have 112."], "first_starts_that_became_something_else_on_PET-MAD": {"CHCCC* + H*": 2, "CCHCC* + H*": 1}, "formation_energy_eV": {"reaction": "4 CH4(g) → CHCCHC* + 7 H2(g)", "rev-vdW-DF2": 3.78, "r²SCAN+rVV10": 4.13, "optB88-vdW": 3.97, "RPBE": 5.24, "range": "1.46 eV, 34% of their mean size (0.35 eV without RPBE)", "signs": "agree"}, "in_rev-vdW-DF2": {"bonded": "C to 4 Rh; C to 1 Rh; C to 2 Rh (×2)", "bonds_to_the_slab_Å": {"C1–Rh(s)": [2.03, 2.04, 2.21, 2.28], "C2–Rh(s)": [2.18], "C4–Rh(s)": [2.04, 2.13], "C5–Rh(s)": [2.07, 2.08]}, "own_bonds_Å": {"C1–C2": 1.45, "C2–H3": 1.1, "C2–C4": 1.43, "C4–C5": 1.41, "C5–H6": 1.1}, "bader_charge_e": -0.65, "bader_charges_e": {"C1": -0.38, "C2": -0.02, "H3": 0.08, "C4": -0.21, "C5": -0.19, "H6": 0.08}, "work_function_eV": {"clean": 5.37, "with_it": 4.96}, "d_band_centre_of_the_bonded_atoms_when_clean_eV": -1.69, "largest_move_of_a_slab_atom_Å": 0.14, "wavenumbers_cm-1": "204 288 326 340 385 410 410 482 579 685 787 922 1008 1073 1202 1387 2991 3021", "poses_and_their_eV_above_it_on_the_structures_mesh": [["C to 4 Rh; C to 1 Rh; C to 2 Rh (×2)", 0.0], ["C to 3 Rh; C to 1 Rh; C to 2 Rh (×2)", 0.44]], "structure_Å": "C1 0.00 0.00 1.02; C2 -0.37 -1.01 2.00; H3 -0.93 -0.83 2.93; C4 0.09 -2.26 1.47; C5 0.06 -3.66 1.56; H6 0.06 -4.21 2.52; Rh(s) 1.37 1.17 0.09; Rh(s) 1.39 -1.54 0.07; Rh(s) -1.32 1.23 0.07; Rh(s) -1.37 -1.48 0.12; Rh(s) 1.38 -4.23 0.08; Rh(s) -1.30 -4.21 0.09"}, "run_times": ["a search for a fragment's poses with the learned potential PET-MAD (86 atoms): 425 s on 16 vCPUs (AMD EPYC).", "relaxations with a learned potential, and not DFT (86 atoms): 11 s on one shared H100.", "rev-vdW-DF2 relaxation of a slab, 4 runs (80 to 86 atoms): 67 to 182 s each on 16 vCPUs (AMD EPYC, Intel Xeon).", "rev-vdW-DF2 single point on a slab, with a search for lower electronic states, 3 runs (80 to 86 atoms): 26 to 531 s each on 16 vCPUs (AMD EPYC).", "r²SCAN+rVV10 single point on a slab, with a search for lower electronic states, 2 runs (80 to 86 atoms): 309 to 378 s each on 16 vCPUs (Intel Xeon).", "optB88-vdW single point on a slab, with a search for lower electronic states, 2 runs (80 to 86 atoms): 98 to 113 s each on 16 vCPUs (Intel Xeon).", "RPBE single point on a slab, with a search for lower electronic states, 2 runs (80 to 86 atoms): 41 to 68 s each on 16 vCPUs (AMD EPYC, Intel Xeon).", "rev-vdW-DF2 force constants of an adsorbate by finite differences in the DFT code (86 atoms): 674 s on 16 vCPUs (AMD EPYC)."]}